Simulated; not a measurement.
{"formula": "Ga4SnSb2Te", "space_group": "I-42m", "property": "Seebeck coefficient against doping and temperature", "of": {"carriers": "holes"}, "method": {"name": "Boltzmann equation at a constant relaxation time, on r²SCAN's bands with spin–orbit coupling and without rVV10", "program": "The DFT code and BoltzTraP2 26.3.1", "known_error": "In our tests on 18 doped crystals with gaps under 1 eV in r²SCAN, it missed 76 measured coefficients by 24 μV/K in the median, and nine in ten by under 100."}, "notes": ["BoltzTraP2 interpolated the bands from 194 k-points that symmetry leaves distinct, and misses further points near the edges by about 2 meV.", "The undoped values hang on the gap, and the coefficient above all on the assumption that electrons and holes have the same relaxation time. At 300 K they hold only for a perfect crystal, since a real one's defects can outnumber so few carriers.", "Each mass is that of one parabolic band with as many holes and the same conductivity or Seebeck coefficient. Those are of the holes alone, and count the undoped crystal's own among them.", "The values without an axis are for grains of all orientations side by side.", "While one sign of carrier conducts, the coefficient depends on how the relaxation time changes with energy, and not on its length. The second set of values has scattering in proportion to the density of states, which in doped crystals missed measurements by more, nearly always falling short, and sometimes had the wrong sign.", "Doping only moves the Fermi level in the static crystal's bands, which is crude at 10²¹ per cm³. Phonon drag and polarons are left out, and whether the crystal can be so doped or so heated isn't calculated.", "The remaining notes are on the crystal's structure and ground state.", "The ground state's two gaps alone don't show whether spin–orbit coupling has inverted the bands.", "Without spin–orbit coupling, a narrow gap in r²SCAN+rVV10 of a compound of Sb, Te, Hg or Tl can be too wide as well as too narrow.", "With spin–orbit coupling a gap in r²SCAN+rVV10 is usually too narrow, unless the bands are inverted, so it needn't be nearer the real one than the gap without."], "caution": "Some of these results are doubtful; see the notes after them.", "structure": {"cell": {"a": 6.131, "c": 12.32}, "sites": [["Ga", "8i", 0.2408, 0.2408, 0.1265], ["Sn", "2a", 0, 0, 0], ["Sb", "4d", 0, 0.5, 0.25], ["Te", "2b", 0, 0, 0.5]], "relaxed_in": "r²SCAN+rVV10", "starting_structure": "a calculated one from the Alexandria database"}, "values": {"net_doping_per_cm3": [1e+18, 1e+19, 1e+20, 1e+21], "seebeck_coefficient_microvolt_per_K": {"300 K": [395, 207, 72, 29], "600 K": [175, 298, 138, 57], "900 K": [-133, 222, 191, 83]}, "seebeck_coefficient_with_scattering_by_density_of_states_microvolt_per_K": {"300 K": [308, 154, 34, 8], "600 K": [-269, 57, 74, 15], "900 K": [-157, -178, 80, 23]}, "seebeck_coefficient_by_axis_microvolt_per_K": {"a": {"300 K": [394, 206, 72, 30], "600 K": [171, 297, 138, 58], "900 K": [-138, 220, 192, 83]}, "c": {"300 K": [395, 207, 73, 27], "600 K": [182, 298, 138, 54], "900 K": [-123, 227, 190, 81]}}, "conductivity_over_relaxation_time_1e18_per_ohm_m_s": {"300 K": [0.087, 0.85, 7.6, 57], "600 K": [0.13, 0.79, 7.2, 56], "900 K": [0.72, 0.92, 6.9, 55]}, "conductivity_over_relaxation_time_by_axis_1e18_per_ohm_m_s": {"a": {"300 K": [0.086, 0.85, 7.5, 58], "600 K": [0.13, 0.78, 7.1, 57], "900 K": [0.73, 0.92, 6.8, 55]}, "c": {"300 K": [0.088, 0.86, 7.7, 56], "600 K": [0.13, 0.8, 7.4, 55], "900 K": [0.71, 0.93, 7.0, 54]}}, "undoped_seebeck_coefficient_microvolt_per_K": {"300 K": -354, "600 K": -213, "900 K": -185}, "undoped_seebeck_coefficient_with_scattering_by_density_of_states_microvolt_per_K": {"300 K": -398, "600 K": -199, "900 K": -146}, "undoped_seebeck_coefficient_by_axis_microvolt_per_K": {"a": {"300 K": -354, "600 K": -217, "900 K": -190}, "c": {"300 K": -353, "600 K": -206, "900 K": -176}}, "undoped_conductivity_over_relaxation_time_1e18_per_ohm_m_s": {"300 K": 0.0056, "600 K": 0.16, "900 K": 0.78}, "undoped_conductivity_over_relaxation_time_by_axis_1e18_per_ohm_m_s": {"a": {"300 K": 0.0055, "600 K": 0.16, "900 K": 0.78}, "c": {"300 K": 0.0056, "600 K": 0.16, "900 K": 0.76}}, "undoped_carriers_of_each_sign_per_cm3": {"300 K": 5400000000000000.0, "600 K": 3.4e+17, "900 K": 2.7e+18}, "fermi_level_below_the_valence_band_top_eV": {"300 K": [-0.05, 0.02, 0.15, 0.49], "600 K": [-0.16, -0.04, 0.13, 0.48], "900 K": [-0.21, -0.12, 0.09, 0.46]}, "conductivity_mass_in_electron_masses": {"300 K": [0.32, 0.33, 0.37, 0.49], "600 K": [0.36, 0.36, 0.39, 0.5], "900 K": [0.39, 0.39, 0.41, 0.51]}, "seebeck_mass_in_electron_masses": {"300 K": [0.46, 0.47, 0.54, 0.97], "600 K": [0.52, 0.52, 0.58, 0.96], "900 K": [0.59, 0.59, 0.65, 0.96]}, "highest_power_factor_over_relaxation_time_1e10_W_per_m_K2_s": {"300 K": 4.9, "600 K": 18, "900 K": 37}, "doping_at_that_power_factor_per_cm3": {"300 K": 8e+20, "600 K": 1e+21, "900 K": 1e+21}, "seebeck_coefficient_at_that_power_factor_microvolt_per_K": {"300 K": 32, "600 K": 58, "900 K": 83}, "with_a_coefficient_of_at_least_100_microvolt_per_K": {"highest_power_factor_over_relaxation_time_1e10_W_per_m_K2_s": {"300 K": 4.3, "600 K": 15, "900 K": 36}, "doping_at_that_power_factor_per_cm3": {"300 K": 4e+19, "600 K": 2e+20, "900 K": 6e+20}, "seebeck_coefficient_at_that_power_factor_microvolt_per_K": {"300 K": 119, "600 K": 101, "900 K": 101}}, "gap_of_these_bands_eV": 0.26}, "ground_state": {"method": "r²SCAN+rVV10", "program": "dft", "energy_above_hull_meV_per_atom": 21, "magnetic_order": "none"}, "notes_on_the_results": {"notes": ["The undoped crystal's own electrons and holes change the coefficient by 10 μV/K or more up to 10¹⁸ per cm³ at 600 K and up to 10¹⁹ at 900 K, and the second set's often at heavier doping and lower temperature too. Those values, of which some even have their sign reversed, hang on the gap, and on giving electrons and holes the same relaxation time. r²SCAN usually makes a gap too narrow. HSE06 gives these bands a gap of 0.63 eV.", "The bands have a gap of 0.26 eV, against a gap of 0.46 eV without spin–orbit coupling.", "Within 0.3 eV of their top, the valence bands have maxima at Γ (one valley, shared by 2 bands).", "The highest power factor is sought among the dopings of 10¹⁷ to 10²¹ per cm³ that give the coefficient the carriers' own sign, and leave the Fermi level within 0.5 eV of the gap. At 900 K it is still rising at one of those limits. At 300, 600 and 900 K its coefficient is under 100 μV/K in size, so the carriers' own conduction of heat would leave a poor thermoelectric."]}, "run_times": {"this_property": ["r²SCAN single point, 2 runs (8 atoms): 11 s (200 k-points) and 15 s (36 k-points) on 4 vCPUs.", "r²SCAN single point with band energies, 2 runs (8 atoms, 5×5×5 k-mesh): 12 s (bands at 10 k-points) and 15 s (bands at 61 k-points) on 4 vCPUs.", "r²SCAN+SOC single point with band energies, 4 runs (8 atoms, 75 k-points): from 14 s (bands at 12 k-points) to 47 s (bands at 97 k-points) on 16 vCPUs (AMD EPYC), summing to 1.9 min.", "BoltzTraP2, band interpolation and Boltzmann transport (8 atoms, 18 bands, 194 irreducible k-points): 9 s on 4 vCPUs (Intel Xeon).", "BoltzTraP2, band interpolation and search for valleys (8 atoms, 18 bands, 194 irreducible k-points): 12 s on 4 vCPUs (Intel Xeon).", "Together these used 35 vCPU-minutes."]}}